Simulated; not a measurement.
{"formula": "Ba2PdAu3Bi4", "space_group": "P-4m2", "property": "relaxed structure and formation energy", "method": {"name": "r²SCAN+rVV10", "program": "dft"}, "notes": ["The hull is built from a list of measured and predicted phases of these elements, in the same method. Most of those were relaxed by a learned potential and then loosely by DFT, which in a few left the potential's cell as it was.", "In our tests the cohesive energies of 22 transition metals missed by 0.4 eV per atom on average, and a compound carries its elements' errors in proportion.", "Without spin–orbit coupling, which lowers free atoms of Tl, Pb, Bi and Po, the cohesive energy is too high.", "The states at the Fermi level are averaged over about 0.1 eV.", "A label such as Au1 counts that element's sites, in the structure's order.", "The formation energy is relative to bcc Ba, fcc Pd (ferromagnetic in r²SCAN+rVV10, unlike the real metal; the moments lower that metal by about 10 meV per Pd atom), fcc Au and rhombohedral Bi.", "Our list of phases has no other structure of this formula, so none was compared."], "structure": {"cell": {"a": 4.942, "c": 11.444}, "sites": [["Ba", "2g", 0, 0.5, 0.2367], ["Pd", "1a", 0, 0, 0], ["Au", "1b", 0.5, 0.5, 0], ["Au", "2g", 0, 0.5, 0.6374], ["Bi", "1c", 0.5, 0.5, 0.5], ["Bi", "1d", 0, 0, 0.5], ["Bi", "2g", 0, 0.5, 0.8798]], "relaxed_in": "r²SCAN+rVV10", "before_relaxation": {"source": "a calculated one from the Alexandria database", "space_group": "P-4m2", "cell": {"a": 5.033, "c": 11.583}, "sites": [["Ba", "2g", 0, 0.5, 0.2375], ["Pd", "1a", 0, 0, 0], ["Au", "1b", 0.5, 0.5, 0], ["Au", "2g", 0, 0.5, 0.6377], ["Bi", "1c", 0.5, 0.5, 0.5], ["Bi", "1d", 0, 0, 0.5], ["Bi", "2g", 0, 0.5, 0.8811]]}}, "values": {"formation_energy_eV_per_atom": -0.588, "energy_above_hull_meV_per_atom": 34, "cohesive_energy_eV_per_atom": 3.64, "band_gap_eV": 0.0, "states_at_fermi_level_per_eV_per_atom": 0.38, "unenhanced_sommerfeld_coefficient_mJ_per_K2_per_mol_of_atoms": 0.9, "density_g_per_cm3": 10.74, "volume_Å3_per_atom": 27.96, "magnetic_order": "none", "formation_energy_with_spin_orbit_eV_per_atom": -0.562, "band_gap_with_spin_orbit_eV": 0.0, "states_at_fermi_level_with_spin_orbit_per_eV_per_atom": 0.3, "dimensions_of_bonding": 3, "is_polar": false, "nearest_neighbours_Å": {"Au–Bi": 2.77, "Pd–Bi": 2.83, "Ba–Pd": 3.67}, "neighbours": {"Ba": "2 Pd at 3.67 Å, 6 Au (2 at 3.67 and 4 at 3.78 Å) and 8 Bi (4 at 3.74 and 4 at 3.90 Å) [1 more Bi at 4.08 Å]", "Pd": "4 Bi at 2.83 Å, 4 Au at 3.49 Å and 4 Ba at 3.67 Å", "Au1": "4 Bi at 2.83 Å, 4 Pd at 3.49 Å and 4 Ba at 3.67 Å", "Au2": "5 Bi (1 at 2.77 and 4 at 2.93 Å) and 4 Ba at 3.78 Å", "Bi1 and Bi2": "4 Au at 2.93 Å, 4 Bi at 3.49 Å and 4 Ba at 3.90 Å [distorted cuboctahedron]", "Bi3": "3 Au (1 at 2.77 and 2 at 2.83 Å), 2 Pd at 2.83 Å and 4 Ba at 3.74 Å [1 more Ba at 4.08 Å]"}, "lowest_mixture_of_other_formulas": [{"formula": "BaAuBi", "space_group": "P6_3/mmc", "share_of_atoms": 0.6, "formation_energy_eV_per_atom": -0.918}, {"formula": "PdAuBi2", "space_group": "P-3m1", "share_of_atoms": 0.4, "formation_energy_eV_per_atom": -0.178, "structure_is_from": "OQMD"}], "energy_above_that_mixture_meV_per_atom": 34}, "notes_on_the_results": {"notes": ["DFT reaches this structure both by itself and after a learned potential has taken the relaxation's first steps. No distortion of lower symmetry was looked for, except any that an order of spins or orbitals brings, so the crystal may be unstable against one.", "The values with spin–orbit coupling rest on a further run, with no atom moved. All the others leave it out. In our tests on four compounds of Pb, formation energies lay 0.12 eV per atom below measured enthalpies on average without the coupling, and 0.03 below with it. The coupling's change in the states at the Fermi level is only rough, above all near a band's edge, since its tetrahedra aren't corrected for the bands' curvature.", "No lower state came from starting with parallel spins."], "on_the_method": {"known_error": "On compounds with a large volume per atom in our tests, it missed measured formation enthalpies by 0.06 eV per atom and volumes by 1.7% on average. Its competing phases and elements may have used any of our builds. Put on one zero, their energies agreed within 0.13 meV per atom in nine of ten, but about one magnetic run in fifty ended in another state."}}, "run_times": {"relaxation_and_ground_state": ["The learned potential PET-MAD, first guess at the structure, which DFT may not use (10 atoms): 10 s on 4 vCPUs (AMD EPYC).", "r²SCAN+rVV10 single point, 6 runs (10 atoms): from 18 s (32 k-points, spin-polarised) to 58 s (294 k-points) on 4 vCPUs (Intel Xeon), summing to 3.3 min.", "r²SCAN+rVV10 relaxation, 2 runs (10 atoms): 19 s (128 k-points, 6 steps) and 31 s (294 k-points, 5 steps) on 16 vCPUs (Intel Xeon).", "r²SCAN+rVV10 relaxation (10 atoms, 64 k-points, 5 steps): 23 s on 4 vCPUs (Intel Xeon).", "r²SCAN+rVV10 single point with band energies (10 atoms, 192 k-points, bands at 102 k-points): 22 s on 16 vCPUs (Intel Xeon).", "r²SCAN+rVV10 single point with density of states (10 atoms, 72 k-points, 576-point k-mesh for the density of states): 20 s on 16 vCPUs (Intel Xeon).", "r²SCAN+rVV10+SOC single point with density of states (10 atoms, 72 k-points, 576-point k-mesh for the density of states): 52 s on 16 vCPUs (Intel Xeon).", "Together these used 54 vCPU-minutes."]}}